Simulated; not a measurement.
{"series": "Films of LiPd (space group P-6m2) with diffuse faces", "what_changes": "the face and the current's direction", "about": "These values are gathered from the members' own records, and the series may have further members that aren't given here. A pair of members is compared in the methods that have both. The methods disagree on it if two put it in opposite orders, each by more than any stated margin, and it's otherwise too close to tell if one is within that margin. Signs are counted likewise. A percentage is null where the mean size is within the margin. Agreement between methods doesn't show that they're right.", "quantities": [{"quantity": "the resistivity at 10 nm and 295 K, in µΩ cm", "methods_and_checks": ["Plane-wave PAW DFT, on perfect crystals, each at its functional's own 0 K lattice. Each film or square line is a flawless single crystal at 295 K, with the bulk's bands, and with walls that are assumed to scatter every electron diffusely. Grain boundaries, liners, surface states and confinement are left out, so the narrowest widths only show that model's limit. It's solved in the relaxation-time approximation, in which each state takes the transport time of the nearest patch of the Fermi surface in the bulk's full Boltzmann solution for scattering by phonons. A mean is over 192 evenly spread orientations, as for long grains in series. This model passed its lab check on elemental metals' films. With diffuse faces the main method differed from 16 measured rises in resistivity of thin single-crystal films, of 6 elemental metals and nearly all from one laboratory, by 39% on average (12 too low), where our limit for passing is 50%, and gave about half of the one magnet's. It differed from 12 less certain values by a factor of 1.5 on average. An earlier study of this model missed a stricter limit on more films. Lines are unchecked. No compound has a firm check. The indices count a conventional cell whose a, b and c are 2.77, 2.77 and 4.13 Å."], "members": [{"member": "(0001), with the current along [11-20]", "r²SCAN": 3.39, "PBEsol": 3.61, "RPBE": 3.81, "r²SCAN with spin–orbit coupling": 3.4}, {"member": "(0001), with the current at right angles to [11-20]", "r²SCAN": 3.39, "PBEsol": 3.61, "RPBE": 3.81, "r²SCAN with spin–orbit coupling": 3.4}, {"member": "(10-10), with the current along [-12-10]", "r²SCAN": 5.16, "PBEsol": 5.51, "RPBE": 5.55, "r²SCAN with spin–orbit coupling": 5.17}, {"member": "(10-10), with the current at right angles to [-12-10]", "r²SCAN": 26.3, "PBEsol": 25.7, "RPBE": 25.6, "r²SCAN with spin–orbit coupling": 26.6}, {"member": "(11-20), with the current along [0001]", "r²SCAN": 27.3, "PBEsol": 26.6, "RPBE": 26.7, "r²SCAN with spin–orbit coupling": 27.7}, {"member": "(11-20), with the current at right angles to [0001]", "r²SCAN": 9.03, "PBEsol": 8.18, "RPBE": 9.63, "r²SCAN with spin–orbit coupling": 9.09}, {"member": "(10-11), with the current along [-12-10]", "r²SCAN": 4.98, "PBEsol": 5.35, "RPBE": 5.39, "r²SCAN with spin–orbit coupling": 4.99}, {"member": "(10-11), with the current at right angles to [-12-10]", "r²SCAN": 18.8, "PBEsol": 18.4, "RPBE": 18.6, "r²SCAN with spin–orbit coupling": 19.1}], "agreement": {"margin": 0.1, "all methods": {"on_each_member's_sign": {"agree": 8, "disagree": 0}, "on_each_pair's_order": {"agree": 27, "disagree": 0, "too_close_to_tell": 1}}, "PBEsol against r²SCAN": {"on_each_member's_sign": {"agree": 8, "disagree": 0}, "on_each_pair's_order": {"agree": 27, "disagree": 0, "too_close_to_tell": 1}, "mean_difference": -0.174, "mean_absolute_difference_as_percent_of_the_mean_size": 3.8, "mean_absolute_difference_in_changes_between_members_as_percent_of_their_mean_size": 5.2}, "RPBE against r²SCAN": {"on_each_member's_sign": {"agree": 8, "disagree": 0}, "on_each_pair's_order": {"agree": 27, "disagree": 0, "too_close_to_tell": 1}, "mean_difference": 0.0925, "mean_absolute_difference_as_percent_of_the_mean_size": 3.8, "mean_absolute_difference_in_changes_between_members_as_percent_of_their_mean_size": 4.9}, "r²SCAN with spin–orbit coupling against r²SCAN": {"on_each_member's_sign": {"agree": 8, "disagree": 0}, "on_each_pair's_order": {"agree": 27, "disagree": 0, "too_close_to_tell": 1}, "mean_difference": 0.137, "mean_absolute_difference_as_percent_of_the_mean_size": 1.1, "mean_absolute_difference_in_changes_between_members_as_percent_of_their_mean_size": 1.6}}}]}